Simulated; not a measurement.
{"series": "Permittivity and gap: anatase TiO₂ with 1 M for Ti and 1 O vacancy in 16 formula units, in the lowest arrangement found, stress-free", "what_changes": "M", "about": "These values are gathered from the members' own records, and the series may have further members that aren't given here. A pair of members is compared in the methods that have both. The methods disagree on it if two put it in opposite orders, each by more than any stated margin, and it's otherwise too close to tell if one is within that margin. Signs are counted likewise. A percentage is null where the mean size is within the margin. Agreement between methods doesn't show that they're right.", "quantities": [{"quantity": "1000 over the mean static permittivity", "methods_and_checks": ["DFT in VASP at 0 K, in small ordered cells, from structures that the learned potential PET-MAD proposed. Each functional has its own relaxations. A ferroelectric cell's permittivity is that of one frozen domain. So a dopant or strain that makes it more polar can lower it here, and yet raise it at room temperature, by bringing the Curie point nearer. No such permittivity has a check against measurements. Of the checks against measurements that bear on such cells, r²SCAN+rVV10 passed 1 and missed 3, as the members' records say. It missed the check of changes with doping and alloying. A doped cell is one arrangement in one shape of cell, either of which can decide the sign of a change."], "agreement": {"margin": 0.4, "all methods": {"on_each_pair's_order": {"agree": 12, "disagree": 2, "too_close_to_tell": 7}}, "LDA against r²SCAN+rVV10": {"on_each_pair's_order": {"agree": 14, "disagree": 2, "too_close_to_tell": 5}, "mean_difference": 0.157, "mean_absolute_difference_as_percent_of_the_mean_size": 16.7}}}, {"quantity": "the permittivity between fields of ±1 MV/cm along the most polarisable axis", "methods_and_checks": ["DFT in VASP at 0 K, in small ordered cells, from structures that the learned potential PET-MAD proposed. Each functional has its own relaxations. Of the checks against measurements that bear on such cells, r²SCAN+rVV10 passed none and missed 1, as the members' records say. A doped cell is one arrangement in one shape of cell, either of which can decide the sign of a change."], "agreement": {"margin": 2.0, "all methods": {"on_each_pair's_order": {"agree": 15, "disagree": 0, "too_close_to_tell": 6}}, "LDA against r²SCAN+rVV10": {"on_each_pair's_order": {"agree": 15, "disagree": 0, "too_close_to_tell": 6}, "mean_difference": -7.49, "mean_absolute_difference_as_percent_of_the_mean_size": 12.7}}}, {"quantity": "the gap, in eV", "methods_and_checks": ["DFT in VASP at 0 K, in small ordered cells, from structures that the learned potential PET-MAD proposed. Each functional has its own relaxations, but for the hybrids and any G₀W₀, which are on the r²SCAN+rVV10 structures. Of the checks against measurements that bear on such cells, HSE06 passed 1 and missed none, as the members' records say. A doped cell is one arrangement in one shape of cell, either of which can decide the sign of a change."], "agreement": {"margin": 0.02, "all methods": {"on_each_pair's_order": {"agree": 16, "disagree": 0, "too_close_to_tell": 5}}, "LDA against r²SCAN+rVV10": {"on_each_pair's_order": {"agree": 18, "disagree": 0, "too_close_to_tell": 3}, "mean_difference": -0.431, "mean_absolute_difference_as_percent_of_the_mean_size": 16.9}, "HSE06 against r²SCAN+rVV10": {"on_each_pair's_order": {"agree": 17, "disagree": 0, "too_close_to_tell": 4}, "mean_difference": 1.11, "mean_absolute_difference_as_percent_of_the_mean_size": 43.5}, "dielectric-dependent hybrid against r²SCAN+rVV10": {"on_each_pair's_order": {"agree": 18, "disagree": 0, "too_close_to_tell": 3}, "mean_difference": 1.05, "mean_absolute_difference_as_percent_of_the_mean_size": 41.1}}}]}